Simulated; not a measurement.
{"property": "core-level binding energies and their shifts (XPS)", "surface": "bare Al(111)", "species": "SF6 (sulfur hexafluoride), after a reaction on the surface. It is split into F3S (with no bond to the surface) and 3 × F (bonded to the surface's Al). Within the adsorbate 3 S–F bonds opened.", "series": ["Core levels of the products of the adsorption of fluorinating gases on bare Al(111), changing the gas", "Core levels of the products of the adsorption of the compounds MF6 on bare Al(111), changing the central atom M", "Core levels of the products of the adsorption of SF6 on the close-packed faces of bare metals, changing the metal"], "slab": "The slab was cut from the bulk crystal, with 4 atomic layers. The lowest 2 are held at the bulk's places. Here its cell has 64 Al, S and 6 F in all, on 1.10 nm², which makes 0.91 of the added species per nm².", "definition": "A binding energy is the energy that takes one electron out of that atom's core shell, with the other electrons relaxed and the nuclei held, as in the main line of an X-ray photoelectron spectrum (XPS). It counts from the Fermi level. For a shift from a gas, the clean face's work function is added. A shift is this line less the other, so that a positive one is a higher binding energy. Its initial-state part is the change in the depth of the shell's Kohn–Sham level without a hole, and its final-state part is the rest, which is negative where the hole is better screened. Satellites, multiplets and vibrations are left out.", "method": "Plane-wave PAW DFT in VASP 6.6.1, in r²SCAN, RPBE and PBEsol, all on that one structure, with a cutoff of 450 eV, real-space projectors, Gaussian smearing of 0.15 eV, a Γ-centred 3×3 mesh, and the Coulomb kernel cut off across the vacuum. The PAW files are Al_GW, S_GW and F. Each energy is the difference of two self-consistent total energies, with and without the hole (ΔSCF). The hole is spherical and has no spin, and the rest of the core is frozen. The runs have no spin. The electron goes to the Fermi level. Our own classical correction, for a charge and its mirror image with the calculated dipole, takes out the repulsion of the hole's periodic images. Charges are Bader's, from critic2, and count the hole's own. They're only a rough guide to a shift, since a hole makes its atom's basin swell, and the border between two atoms of one element moves easily. So a species' gain of Bader electrons overstates what the hole draws from the slab, most of all where its atom is bonded to the surface. A bond here is a distance within about 0.4 Å of the sum of two covalent radii.", "scale": "The calculation gives only differences, so each functional is made to match one measured line of each element, which no shift depends on: F 1s at 694.31 eV in HF gas (as given by Beach, 1985); S 2p3/2 at 170.2 eV in H2S gas (as given by Jolly, 1980); Al 2p3/2 at 72.7 eV from the Fermi level in aluminium (as given by Preobrajenski et al., 2021).", "known_errors": "Our lab check was on faces of metals, clean and with atoms or small molecules. r²SCAN missed 19 measured shifts of the substrate's own top atoms by 0.07 eV on average, or 20% of their mean size (RPBE by 0.06 eV and PBEsol by 0.06 eV), and by 0.1 at most, and had the right sign in 15 of the 15 of 0.2 eV or more. It missed 34 binding energies by 0.20 eV on average, or 0.05% (RPBE by 0.26 eV and PBEsol by 0.27 eV), and by 0.7 at most. In a change of those from one species or surface to another it missed by 0.29 eV, or 23% of the changes' mean size. That met our own marks. It had no case like this one, with such a species on this sort of substrate, so these values' errors may be larger. On the molecules by which we chose the PAW files, r²SCAN's shifts differed on average from those of all-electron PySCF, whose whole core relaxes, by 0.03 eV for F (3%; 8 molecules; 0.01 eV in the final-state part alone), 0.29 eV for S (6%; 6 molecules; 0.05 eV in the final-state part alone) and 0.15 eV for Al (6%; 6 molecules; 0.09 eV in the final-state part alone). In tests on Al, Cu or Ru, a line moved by 0.02 eV on average and 0.07 at most with the holes twice as far apart, at the same coverage (6 holes, in PBEsol); by 0.01 eV on average and 0.02 at most with a finer k-mesh (6 holes, in PBEsol); by 0.04 eV on average and 0.14 at most with a cutoff of 600 eV and exact projectors (6 holes, in r²SCAN). At the top of a tall species the holes' distance moved one by 0.11 eV. No thicker slab of a metal was tested. No shift of a surface species from a free molecule was checked against measurements, and such a one also has the error of the face's vacuum level. The lines are for this coverage, and include the field of the species in the other cells. In three PBEsol tests outside metals, a quarter of the coverage moved a line by 0.14 to 0.37 eV, or 14 to 27% of the species' change to the vacuum level. A line also depends on its structure: bonds 0.02 Å shorter moved one molecule's Hf 4f by 0.22 eV.", "substrate": {"about": "Its own lines are of a hole in a supercell of 64 atoms of the bulk crystal, at the slab's calculated lattice. The scales' crystals have lattices of their own, so even a pure metal's line can differ a little from the one that sets its scale.", "binding_energy_eV": {"Al 2p3/2": {"r²SCAN": 72.65, "RPBE": 72.64, "PBEsol": 72.64}}, "clean_face's_work_function_eV": {"r²SCAN": 4.07, "RPBE": 3.97, "PBEsol": 4.1}, "work_function_with_the_species_in_r²SCAN_eV": 5.24}, "lines": [{"line": "F 1s", "atom": "F1", "which_is": "F, bonded to Al of the surface", "atoms_like_it_with_itself": 3, "bond_lengths_ang": {"surface Al": [1.7]}, "height_over_the_clean_face's_outermost_heavy_atom_ang": 2.0, "binding_energy_eV": {"r²SCAN": 683.87, "RPBE": 683.84, "PBEsol": 683.98}, "shifts": [{"from": "free SF6's F bonded to S", "eV": {"r²SCAN": -6.94, "RPBE": -6.79, "PBEsol": -6.72}, "initial-state_part_in_r²SCAN_eV": -3.66, "final-state_part_in_r²SCAN_eV": -3.28}], "in_r²SCAN": {"bader_charge_without_and_with_the_hole_e": [-0.88, -0.09], "species'_gain_of_bader_electrons_with_the_hole": 0.41, "range_of_the_like_atoms'_initial-state_shifts_from_this_one_eV": [-0.25, 0.25], "correction_for_the_hole's_images_already_included_eV": -0.01}}, {"line": "S 2p3/2", "atom": "S2", "which_is": "S in F3S (which has no bond to the surface), bonded to 3 F", "atoms_like_it_with_itself": 1, "bond_lengths_ang": {"F": [1.57, 1.58, 1.68]}, "height_over_the_clean_face's_outermost_heavy_atom_ang": 2.9, "doubt": "The hole draws much of an electron from the slab, although its species has no bond to the surface. That state may be weak in a spectrum, whose main line would then lie higher.", "binding_energy_eV": {"r²SCAN": 166.5, "RPBE": 166.38, "PBEsol": 166.42}, "shifts": [{"from": "free SF6's S bonded to 6 F", "eV": {"r²SCAN": -9.51, "RPBE": -9.22, "PBEsol": -9.05}, "initial-state_part_in_r²SCAN_eV": -4.84, "final-state_part_in_r²SCAN_eV": -4.67}], "in_r²SCAN": {"bader_charge_without_and_with_the_hole_e": [1.97, 1.37], "species'_gain_of_bader_electrons_with_the_hole": 1.05, "correction_for_the_hole's_images_already_included_eV": 0.0}}, {"line": "F 1s", "atom": "F3", "which_is": "F in F3S (which has no bond to the surface), bonded to S", "atoms_like_it_with_itself": 1, "bond_lengths_ang": {"S": [1.68]}, "height_over_the_clean_face's_outermost_heavy_atom_ang": 4.6, "doubt": "The hole draws much of an electron from the slab, although its species has no bond to the surface. That state may be weak in a spectrum, whose main line would then lie higher.", "binding_energy_eV": {"r²SCAN": 684.05, "RPBE": 684.09, "PBEsol": 684.21}, "shifts": [{"from": "free SF6's F bonded to S", "eV": {"r²SCAN": -6.76, "RPBE": -6.53, "PBEsol": -6.48}, "initial-state_part_in_r²SCAN_eV": -2.36, "final-state_part_in_r²SCAN_eV": -4.4}], "in_r²SCAN": {"bader_charge_without_and_with_the_hole_e": [-0.59, 0.02], "species'_gain_of_bader_electrons_with_the_hole": 0.9, "correction_for_the_hole's_images_already_included_eV": -0.1}}, {"line": "F 1s", "atom": "F4", "which_is": "F in F3S (which has no bond to the surface), bonded to S", "atoms_like_it_with_itself": 2, "bond_lengths_ang": {"S": [1.58]}, "height_over_the_clean_face's_outermost_heavy_atom_ang": 3.2, "doubt": "The hole draws much of an electron from the slab, although its species has no bond to the surface. That state may be weak in a spectrum, whose main line would then lie higher.", "binding_energy_eV": {"r²SCAN": 686.48, "RPBE": 686.39, "PBEsol": 686.48}, "shifts": [{"from": "free SF6's F bonded to S", "eV": {"r²SCAN": -4.33, "RPBE": -4.24, "PBEsol": -4.21}, "initial-state_part_in_r²SCAN_eV": -0.54, "final-state_part_in_r²SCAN_eV": -3.79}], "in_r²SCAN": {"bader_charge_without_and_with_the_hole_e": [-0.67, 0.0], "species'_gain_of_bader_electrons_with_the_hole": 0.81, "range_of_the_like_atoms'_initial-state_shifts_from_this_one_eV": [0.0, 0.05], "correction_for_the_hole's_images_already_included_eV": -0.02}}, {"line": "Al 2p3/2", "atom": "Al5", "which_is": "surface Al bonded to 6 Al, and to F of the species", "atoms_like_it_with_itself": 1, "bond_lengths_ang": {"Al": [2.82, 2.82, 2.85, 2.86, 2.86, 2.86], "species F": [1.68]}, "height_over_the_clean_face's_outermost_heavy_atom_ang": 0.3, "binding_energy_eV": {"r²SCAN": 72.9, "RPBE": 72.93, "PBEsol": 72.91}, "shifts": [{"from": "the substrate's own line", "eV": {"r²SCAN": 0.25, "RPBE": 0.28, "PBEsol": 0.27}, "initial-state_part_in_r²SCAN_eV": -0.02, "final-state_part_in_r²SCAN_eV": 0.27}], "in_r²SCAN": {"bader_charge_without_and_with_the_hole_e": [1.02, -0.21], "correction_for_the_hole's_images_already_included_eV": 0.0}}, {"line": "Al 2p3/2", "atom": "Al6", "which_is": "surface Al bonded to 7 Al, and to F of the species", "atoms_like_it_with_itself": 1, "bond_lengths_ang": {"Al": "2.80 to 2.97", "species F": [1.7]}, "height_over_the_clean_face's_outermost_heavy_atom_ang": 0.3, "binding_energy_eV": {"r²SCAN": 72.93, "RPBE": 72.96, "PBEsol": 72.94}, "shifts": [{"from": "the substrate's own line", "eV": {"r²SCAN": 0.28, "RPBE": 0.32, "PBEsol": 0.3}, "initial-state_part_in_r²SCAN_eV": 0.02, "final-state_part_in_r²SCAN_eV": 0.26}], "in_r²SCAN": {"bader_charge_without_and_with_the_hole_e": [0.94, -0.28], "correction_for_the_hole's_images_already_included_eV": 0.0}}, {"line": "Al 2p3/2", "atom": "Al7", "which_is": "surface Al bonded to 9 Al, and to F of the species", "atoms_like_it_with_itself": 1, "bond_lengths_ang": {"Al": "2.81 to 3.01", "species F": [1.71]}, "height_over_the_clean_face's_outermost_heavy_atom_ang": 0.3, "binding_energy_eV": {"r²SCAN": 72.96, "RPBE": 72.99, "PBEsol": 72.97}, "shifts": [{"from": "the substrate's own line", "eV": {"r²SCAN": 0.31, "RPBE": 0.34, "PBEsol": 0.33}, "initial-state_part_in_r²SCAN_eV": 0.08, "final-state_part_in_r²SCAN_eV": 0.23}], "in_r²SCAN": {"bader_charge_without_and_with_the_hole_e": [0.87, -0.32], "correction_for_the_hole's_images_already_included_eV": 0.0}}], "agreement_of_the_functionals": {"shifts_whose_sign_they_agree_on": 7, "shifts_whose_sign_they_disagree_on": 0, "their_mean_span": "0.17 eV, or 4% of the shifts' mean size"}, "clean_face's_top_atoms'_binding_energies_in_r²SCAN_eV": ["Al bonded to 9 Al, 0.0 Å deep: 72.58", "Al bonded to 12 Al, 2.3 Å deep: 72.63"], "structure": {"about": "In Å, with z along the outward normal. The atoms with lines are numbered, and the rest of the species and the slab's nearest atoms follow.", "cell_ang": [[11.281, 0.0, 0.0], [-5.641, 9.77, 0.0], [0.0, 0.0, 22.0]], "atoms": ["F1 0.00 0.00 0.00", "S2 -2.54 0.53 0.89", "F3 -2.36 0.70 2.56", "F4 -3.19 -0.88 1.17", "Al5 -5.72 0.15 -1.66", "Al6 -0.01 0.11 -1.69", "Al7 -1.46 2.66 -1.72", "F -3.79 1.48 1.00", "F -1.53 2.67 -0.02", "F -5.87 0.05 0.02", "Al -2.91 0.13 -1.84", "Al 2.77 0.13 -2.09", "Al 1.36 -2.32 -2.06", "Al -0.05 5.07 -2.02", "Al -2.89 5.06 -2.05", "Al 1.36 2.60 -2.04", "Al -1.47 -2.31 -2.04", "Al -7.12 -2.30 -2.07", "Al -7.12 2.61 -2.03", "Al -4.29 -2.30 -2.02", "Al -4.34 2.62 -2.06", "Al -1.45 0.97 -4.14", "Al -2.85 3.38 -4.29", "Al -0.07 3.39 -4.29", "Al -0.06 -1.44 -4.29", "Al 1.33 0.95 -4.31", "Al 4.20 0.96 -4.30", "Al -4.29 0.94 -4.25", "Al -5.68 -1.44 -4.30"]}, "run_times": ["the ground state of a slab in VASP, in PBEsol and then RPBE and then r²SCAN (71 atoms): 547 s on 16 vCPUs (AMD EPYC).", "a core hole of a slab in VASP, in PBEsol and then RPBE and then r²SCAN, 7 runs (71 atoms): 428 to 784 s each on 16 vCPUs (Intel Xeon)."]}